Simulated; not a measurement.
{"reaction": "Sb(NEtMe)3 + H2O → Sb(NEtMe)2(OH) + HNEtMe", "what": "Exchange of NEtMe in tris(ethylmethylamido)antimony with H2O, in the gas", "ligands": {"NEtMe": "ethylmethylamido", "OH": "hydroxo"}, "about": "Each species is calculated as one uncharged molecule in vacuum, in its lowest form found, whatever its form in a real solid, liquid or vapour. Molecules are chosen to fill series, and some have never been made.", "series": ["Exchange of NEtMe in M(NEtMe)3 with H2O, in the gas", "Exchange of X in SbX3 with H2O, in the gas"], "method": {"program": "The DFT code, in Gaussian basis sets, with all electrons and scalar relativity (X2C).", "structures": "Shapes, conformers and spins were searched with the learned potential OrbMol-v2. The lowest few of each spin were then relaxed in PBE0-D3(BJ), which also gave the harmonic vibrations. That used x2c-TZVPPall on C and H, and the energies' basis on other atoms.", "energies": "Single points on those structures, each with a search for lower electronic states, in x2c-TZVPPall (quadruple zeta from K on) with added diffuse functions, and with no counterpoise correction. Open shells are unrestricted, and so is a singlet where that lowers it. Each species has the spin that is lowest in ωB97M-V, which is the main method. ωB97M(2) is a double hybrid.", "CCSD(T)": "On restricted Hartree–Fock orbitals, in x2c-TZVPPall, plus MP2's change on going to x2c-QZVPPall with added diffuse functions. Hf to Hg instead have cc-pwCVTZ-PP and cc-pwCVQZ-PP, with core potentials. The valence is correlated, with any shells just under it, and the rest is frozen. It isn't extrapolated to a complete basis.", "thermal_terms": "An ideal gas at 1 bar, of rigid rotors with PBE0-D3(BJ)'s unscaled harmonic vibrations. The entropy of modes under about 100 cm⁻¹ is damped by Grimme's formula. Only one conformer counts, so entropies and free energies of floppy molecules are rough. All the methods share these terms, and the spin–orbit shift.", "charges_and_bond_orders": "Intrinsic charges and spin populations come from the DFT code's own form of intrinsic atomic orbitals, and bond orders are Wiberg–Mayer indices in similar orbitals.", "spin_orbit_coupling": "Its shift is that of self-consistent two-component PBE0, in a triple-zeta basis with spin–orbit core potentials on heavy atoms. A light degenerate radical has its first-order lowering instead, and a free F, Cl or Br atom has its hydride's shift plus that lowering (an atom's from the DFT code's built-in PBE atom)."}, "check_against_measurements": "This reaction counts as unchecked, as the check had too few cases like it. On 30 measured exchange enthalpies (nearly all the mean, per ligand, of replacing all of a centre's halides, methyls or hydrides with HF or water), ωB97M-V is off by a mean of 5 kJ/mol (11%), and passes the marks that were set beforehand.", "check_of_the_search": "Of 139 random reactions that were searched again, with 2.5 times the effort and other random starts, 0 of 263 species and 2 of 32 saddles came out over 4 kJ/mol lower. The largest fall in a barrier was 41 kJ/mol (13%). The reaction enthalpies moved by a mean of 0.1 kJ/mol (0.04%). That leaves out 1 whose repeat hadn't ended.", "products_less_reactants": {"enthalpy_at_298_K_kJ_per_mol": {"ωB97M-V": -27.6, "PBE0-D3(BJ)": -24.7, "r²SCAN-D4": -32.9, "ωB97M(2)": -27.2, "CCSD(T)": -22.5}, "agreement": "The 5 values agree on its sign. They span 10 kJ/mol, or 38% of ωB97M-V's.", "its_parts_kJ_per_mol": {"ωB97M-V electronic energy": -30.4, "spin–orbit shift": 0.1, "PBE0-D3(BJ) zero-point energy": 7.0, "heating to 298 K": -4.3}, "PBE0-D3(BJ)_entropy_at_298_K_J_per_mol_K": 41, "ωB97M-V_Gibbs_energy_at_1_bar_kJ_per_mol": {"298 K": -40, "500 K": -49, "700 K": -59}, "D3(BJ)_dispersion's_part_of_PBE0's_value_kJ_per_mol": 19.6}, "barrier": {"path": "One step, in the reactant's spin, in which one molecule of the co-reactant binds to the centre, and passes a hydrogen to the leaving ligand's donor atom. No other mechanism was searched, and one may be faster. Any complex of the two reactants isn't calculated here. Where a Lewis acid meets a base such as NH3 or H2O, the barrier from their complex can be higher by 100 kJ/mol or more.", "search": "It's the lowest found in 48 tries with the learned potential OrbMol-v2, refined in PBE0-D3(BJ). Only the potential's own saddle, which lies close by, was followed downhill to both sides.", "check_against_measurements": "This kind of step is unchecked, as the check had no such case. A check on 9 measured activation energies (of β-hydride elimination from alkyls of B, Al and Ga, and of the decay of SiH4, Si2H6 and GeH4) missed its marks, as only 5 gave a saddle in PBE0. With ωB97M-V added for such saddles, 9 of the same cases give one, and ωB97M-V is off by a mean of 10 kJ/mol (6.3%), and most on Si2H6, whose saddle lies under its products. Its changes between like molecules are 83% off, and too few are clear for a verdict.", "from_the_separate_reactants_to_the_saddle_without_tunnelling": {"enthalpy_at_298_K_kJ_per_mol": {"ωB97M-V": 25.6, "PBE0-D3(BJ)": 16.6, "r²SCAN-D4": 8.0, "ωB97M(2)": 25.5, "CCSD(T)": 26.0}, "agreement": "The 5 values agree on its sign. They span 18 kJ/mol, or 71% of ωB97M-V's.", "its_parts_kJ_per_mol": {"ωB97M-V electronic energy": 30.3, "spin–orbit shift": 0.1, "PBE0-D3(BJ) zero-point energy": 0.3, "heating to 298 K": -5.1}, "PBE0-D3(BJ)_entropy_at_298_K_J_per_mol_K": -157, "ωB97M-V_Gibbs_energy_at_1_bar_kJ_per_mol": {"298 K": 73, "500 K": 104, "700 K": 136}, "D3(BJ)_dispersion's_part_of_PBE0's_value_kJ_per_mol": -9.5}, "saddle_in_PBE0-D3(BJ)": {"imaginary_wavenumber_cm⁻¹": 840, "breaking": [{"bond": "O–H", "length_Å": 1.278, "order": 0.36}, {"bond": "Sb–N", "length_Å": 2.2, "order": 0.57}], "forming": [{"bond": "N–H", "length_Å": 1.209, "order": 0.5}, {"bond": "Sb–O", "length_Å": 2.527, "order": 0.22}], "moving_hydrogen's_intrinsic_charge_e": 0.32, "centre's_intrinsic_charge_e": 1.15, "atoms_Å": "Sb 0.000 0.000 0.000; C -3.185 2.118 -2.224; C -2.058 1.842 -1.246; N -1.998 0.455 -0.802; C -3.176 0.017 -0.072; H -3.130 3.149 -2.578; H -4.164 1.979 -1.764; H -3.118 1.456 -3.089; H -1.101 2.079 -1.724; H -2.140 2.500 -0.372; H -2.951 -0.906 0.461; H -4.011 -0.168 -0.752; H -3.485 0.769 0.660; C 1.590 2.383 2.928; C 0.688 2.374 1.702; N -0.188 1.232 1.617; C -1.256 1.213 2.578; H 2.224 1.494 2.943; H 1.010 2.399 3.853; H 2.234 3.266 2.928; H 1.319 2.395 0.804; H 0.102 3.307 1.681; H -1.887 2.113 2.507; H -1.888 0.341 2.415; H -0.893 1.155 3.612; C -0.929 -2.414 3.385; C 0.012 -1.845 2.334; N -0.637 -1.618 1.053; C -0.967 -2.855 0.373; H -1.779 -1.748 3.544; H -0.404 -2.533 4.335; H -1.314 -3.393 3.096; H 0.864 -2.534 2.214; H 0.419 -0.899 2.696; H -1.796 -3.363 0.879; H -0.116 -3.552 0.358; H -1.254 -2.667 -0.659; O -0.792 -1.168 -2.096; H -1.629 -0.302 -1.670; H -0.293 -0.934 -2.878"}}, "rates": {"method": "Transition-state theory for this one path, with no tunnelling or recrossing, for a free precursor molecule in 100 Pa of the co-reactant. It's capped where the step or its reverse would outrun the collisions of hard spheres 5 Å across. Where the two bind by over about 90 kJ/mol, most of the precursor can be held as their complex, and reacts more slowly than this. It's the forward rate alone, in the high-pressure limit, so a small molecule at a reactor's pressure can be far slower, and a surface far faster. The rates aren't checked against measurements, and an error of 10 kJ/mol changes one 8-fold at 300 °C. The methods share their entropies, whose error can be tenfold too, and isn't in the spread.", "200 °C": {"log10_of_the_rate_per_s": {"ωB97M-V": -1.1, "PBE0-D3(BJ)": -0.1, "r²SCAN-D4": 0.9, "ωB97M(2)": -1.1, "CCSD(T)": -1.1}, "spread_across_methods_in_powers_of_ten": 2.0, "in_ωB97M-V": {"set_by": "the saddle", "ΔH_kJ_per_mol": 26, "log10_of_the_prefactor_of_exp(−ΔH/RT)_per_s": 1.8}}, "300 °C": {"log10_of_the_rate_per_s": {"ωB97M-V": -0.5, "PBE0-D3(BJ)": 0.3, "r²SCAN-D4": 1.1, "ωB97M(2)": -0.5, "CCSD(T)": -0.5}, "spread_across_methods_in_powers_of_ten": 1.6, "in_ωB97M-V": {"set_by": "the saddle", "ΔH_kJ_per_mol": 26, "log10_of_the_prefactor_of_exp(−ΔH/RT)_per_s": 1.9}}, "400 °C": {"log10_of_the_rate_per_s": {"ωB97M-V": -0.1, "PBE0-D3(BJ)": 0.6, "r²SCAN-D4": 1.3, "ωB97M(2)": -0.1, "CCSD(T)": -0.1}, "spread_across_methods_in_powers_of_ten": 1.4, "in_ωB97M-V": {"set_by": "the saddle", "ΔH_kJ_per_mol": 27, "log10_of_the_prefactor_of_exp(−ΔH/RT)_per_s": 2.0}}}, "species": [{"species": "Sb(NEtMe)3", "name": "tris(ethylmethylamido)antimony", "formula": "C9H24N3Sb", "spin": "singlet", "starts_relaxed": {"by the learned potential": 68, "by DFT, until clearly higher": 2}, "in_PBE0-D3(BJ)": {"bonds_to_the_centre": [{"ligand": "NEtMe", "count": 2, "distances_Å": {"Sb–N": 2.021}, "bond_order": 0.84, "relaxed_force_constant_N_per_m": 264, "ligand's_intrinsic_charge_e": -0.36}, {"ligand": "NEtMe", "count": 1, "distances_Å": {"Sb–N": 2.042}, "bond_order": 0.79, "relaxed_force_constant_N_per_m": 249, "ligand's_intrinsic_charge_e": -0.37}], "angles_degrees": {"N–Sb–N": [91, 93, 107]}, "centre's_charge_e": {"intrinsic": 1.1, "Bader": 1.61}, "dipole_moment_D": 0.26, "highest_filled_level_eV": -5.73, "orbital_gap_eV": 5.43, "zero_point_energy_kJ_per_mol": 868.6, "entropy_at_298_K_J_per_mol_K": 590, "strongest_harmonic_infrared_bands_[cm⁻¹,km/mol]": [[896, 113], [1015, 236], [2939, 116], [2957, 132], [2978, 211]], "atoms_Å": "Sb 0.000 0.000 0.000; C -2.350 2.516 -1.592; C -2.017 1.064 -1.909; N -1.862 0.204 -0.759; C -3.071 -0.069 -0.028; H -2.455 3.099 -2.511; H -1.561 2.969 -0.988; H -3.287 2.602 -1.039; H -2.799 0.647 -2.560; H -1.090 1.033 -2.492; H -2.861 -0.765 0.784; H -3.816 -0.536 -0.687; H -3.535 0.825 0.408; C -1.911 2.292 2.656; C -0.979 1.089 2.692; N 0.058 1.097 1.690; C 1.037 2.145 1.816; H -2.387 2.380 1.678; H -1.377 3.223 2.855; H -2.693 2.193 3.411; H -1.561 0.172 2.568; H -0.515 1.025 3.689; H 1.527 2.108 2.799; H 1.817 2.029 1.059; H 0.620 3.154 1.696; C -0.469 -2.801 3.215; C 0.299 -2.102 2.105; N -0.553 -1.687 1.008; C -1.005 -2.787 0.185; H -1.253 -2.150 3.606; H 0.202 -3.064 4.036; H -0.937 -3.723 2.866; H 1.105 -2.768 1.753; H 0.781 -1.212 2.519; H -1.695 -3.434 0.737; H -0.179 -3.420 -0.175; H -1.546 -2.407 -0.683"}}, {"species": "H2O", "name": "water", "formula": "H2O", "smiles": "O", "spin": "singlet"}, {"species": "Sb(NEtMe)2(OH)", "name": "bis(ethylmethylamido)(hydroxo)antimony", "formula": "C6H17N2OSb", "spin": "singlet", "starts_relaxed": {"by the learned potential": 52, "by DFT, until clearly higher": 4}, "in_PBE0-D3(BJ)": {"bonds_to_the_centre": [{"ligand": "NEtMe", "count": 1, "distances_Å": {"Sb–N": 2.04}, "bond_order": 0.8, "relaxed_force_constant_N_per_m": 252, "ligand's_intrinsic_charge_e": -0.38}, {"ligand": "NEtMe", "count": 1, "distances_Å": {"Sb–N": 2.005}, "bond_order": 0.88, "relaxed_force_constant_N_per_m": 280, "ligand's_intrinsic_charge_e": -0.35}, {"ligand": "OH", "count": 1, "distances_Å": {"Sb–O": 1.969}, "bond_order": 0.73, "relaxed_force_constant_N_per_m": 295, "ligand's_intrinsic_charge_e": -0.51}], "angles_degrees": {"N–Sb–N": [93], "N–Sb–O": [91, 103]}, "centre's_charge_e": {"intrinsic": 1.23, "Bader": 1.71}, "dipole_moment_D": 1.87, "highest_filled_level_eV": -6.04, "orbital_gap_eV": 5.51, "zero_point_energy_kJ_per_mol": 614.5, "entropy_at_298_K_J_per_mol_K": 511, "strongest_harmonic_infrared_bands_[cm⁻¹,km/mol]": [[350, 94], [1014, 112], [2945, 104], [2964, 196], [3127, 113]], "atoms_Å": "Sb 0.000 0.000 0.000; C 1.670 -3.951 -0.268; C 1.688 -2.440 -0.443; N 0.889 -1.751 0.554; C 1.495 -1.745 1.869; H 2.253 -4.431 -1.057; H 2.099 -4.253 0.688; H 0.648 -4.329 -0.316; H 2.733 -2.090 -0.423; H 1.290 -2.196 -1.431; H 2.532 -1.374 1.860; H 1.514 -2.752 2.297; H 0.915 -1.121 2.552; C -1.025 -0.560 -4.004; C -1.400 -0.028 -2.630; N -0.946 -0.865 -1.542; C -1.642 -2.119 -1.401; H -1.477 -1.535 -4.194; H 0.058 -0.665 -4.093; H -1.372 0.120 -4.785; H -2.492 0.105 -2.580; H -0.966 0.970 -2.508; H -1.448 -2.790 -2.246; H -2.730 -1.977 -1.332; H -1.304 -2.633 -0.500; O -1.301 -0.151 1.470; H -1.510 -1.075 1.636"}}, {"species": "HNEtMe", "name": "ethylmethylamine", "formula": "C3H9N", "smiles": "CCNC", "spin": "singlet"}], "run_times": ["search over shapes, conformers and spins, with the learned potential OrbMol-v2, 4 runs (3 to 37 atoms): 13 to 839 s each on 4 vCPUs (AMD EPYC, Intel Xeon).", "PBE0-D3(BJ) relaxations and vibrations, in the DFT code, 2 runs (27 to 37 atoms): 443 to 601 s each on 16 vCPUs (AMD EPYC, Intel Xeon).", "single points in four functionals, with PBE0's charges and bond orders, in the DFT code, 3 runs (27 to 40 atoms): 167 to 314 s each on 16 vCPUs (AMD EPYC).", "PBE0-D3(BJ) relaxations and vibrations, in the DFT code, 2 runs (3 to 13 atoms): 7 to 25 s each on 4 vCPUs (AMD EPYC).", "single points in four functionals, with PBE0's charges and bond orders, in the DFT code, 2 runs (3 to 13 atoms): 13 to 39 s each on 4 vCPUs (AMD EPYC).", "PBE0 single points without and with spin–orbit coupling, in the DFT code, 2 runs (37 to 40 atoms): 26 to 29 s each on 16 vCPUs (AMD EPYC).", "CCSD(T) in a triple-zeta basis, and MP2 in a quadruple-zeta one, in the DFT code, 3 runs (27 to 40 atoms): 40 to 111 s each on one H200.", "PBE0 single points without and with spin–orbit coupling, in the DFT code, 2 runs (3 to 13 atoms): 3 to 6 s each on 4 vCPUs (AMD EPYC).", "CCSD(T) in a triple-zeta basis, and MP2 in a quadruple-zeta one, in the DFT code (3 atoms): 3 s on 4 vCPUs (AMD EPYC).", "PBE0 single points without and with spin–orbit coupling, in the DFT code (27 atoms): 27 s on 8 vCPUs (AMD EPYC).", "CCSD(T) in a triple-zeta basis, and MP2 in a quadruple-zeta one, in the DFT code (13 atoms): 26 s on 8 vCPUs (AMD EPYC).", "search for the saddle point, with the learned potential OrbMol-v2 (40 atoms): 1,656 s on 4 vCPUs (AMD EPYC).", "PBE0-D3(BJ) saddle search and vibrations, in the DFT code (40 atoms): 407 s on 16 vCPUs (AMD EPYC)."]}